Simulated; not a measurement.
{"formula": "Ba2GaAsO", "space_group": "P2_1/m", "property": "band gap under pressure", "method": {"name": "r²SCAN+rVV10, from cells of slightly less and more volume with the shape and atoms relaxed, at 0 K", "program": "dft", "known_error": "In our tests of r²SCAN on nine mostly stiff crystals without moments, the gap's dE/d ln V was on average 1.0 eV from the measured one and its dE/dP 7 meV per GPa, though a soft crystal's error per GPa can be many times that."}, "caution": "Some of these results are doubtful; see the notes after them.", "structure": {"cell": {"a": 6.519, "b": 4.44, "c": 9.445, "beta": 100.71}, "sites": [["Ba", "2e", 0.1923, 0.25, 0.401], ["Ba", "2e", 0.6995, 0.25, 0.9379], ["Ga", "2e", 0.6692, 0.25, 0.3177], ["As", "2e", 0.1481, 0.25, 0.7795], ["O", "2e", 0.4045, 0.25, 0.1934]], "relaxed_in": "r²SCAN+rVV10", "starting_structure": "a calculated one from the Alexandria database"}, "values": {"gap_slope_with_pressure_meV_per_GPa": null, "gap_slope_with_log_volume_eV": null, "least_direct_gap_slope_with_log_volume_eV": null, "hydrostatic_bulk_modulus_GPa": null}, "ground_state": {"method": "r²SCAN+rVV10", "program": "dft", "energy_above_hull_meV_per_atom": 67, "band_gap_eV": 0.16, "magnetic_order": "none"}, "notes_on_the_results": {"notes": ["Under pressure the cell's shape doesn't follow smoothly, so the numbers that follow may be far off, and don't count as results. With 1% less and more volume (steps of 0.01 in ln V), and the shape and atoms relaxed, the pressure changes by +0.42 and −0.38 GPa, which is a bulk modulus of 40.2 GPa. Each 1% of volume changes a by 0.35%, b by 0.26% and c by 0.50%, and the angles too. The r²SCAN+rVV10 gap changes by 0 meV when squeezed and by +1 meV when stretched, so dE/d ln V is 0.03 eV and dE/dP is −0.6 meV per GPa. The least direct gap changes by −8 meV when squeezed and by +8 meV when stretched, so its dE/d ln V is 0.76 eV and its dE/dP is −18.9 meV per GPa.", "The remaining notes are on the crystal's structure and ground state.", "In r²SCAN+rVV10, a gap as narrow as this crystal's is often half the real one, or less."]}, "run_times": {"this_property": ["r²SCAN+rVV10 relaxation in a fixed cell, 9 runs (10 atoms, 144 k-points): from 9 s (1 step) to 24 s (6 steps) on 16 vCPUs (AMD EPYC), summing to 2.7 min.", "r²SCAN+rVV10 single point with band energies, 3 runs (10 atoms, 80 k-points, bands at 164 k-points): 10 to 16 s each on 16 vCPUs (AMD EPYC), summing to 37 s.", "Together these used 53 vCPU-minutes."]}}